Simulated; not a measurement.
{"formula": "HgZnF5", "space_group": "C2/c", "property": "relaxed structure and formation energy", "method": {"name": "r²SCAN", "program": "dft", "known_error": "On oxides and halides in our tests, it missed measured formation enthalpies by 0.07 eV per atom and volumes by 1% on average. Its competing phases and elements may have used any of our builds. Put on one zero, their energies agreed within 0.13 meV per atom in nine of ten, but about one magnetic run in fifty ended in another state."}, "notes": ["A learned potential took the relaxation's first steps, and DFT finished it. No distortion of lower symmetry was looked for, except any that an order of spins or orbitals brings, so the crystal may be unstable against one.", "The values with spin–orbit coupling rest on a further run, with no atom moved. All the others leave it out.", "The hull is built from a list of measured and predicted phases of these elements, in the same method. Most of those were relaxed by a learned potential and then loosely by DFT, which in a few left the potential's cell as it was.", "The states at the Fermi level are averaged over about 0.1 eV.", "A label such as F1 counts that element's sites, in the structure's order.", "The formation energy is relative to solid Hg, hcp Zn and F₂ molecules.", "Our list of phases has no other structure of this formula, so none was compared."], "caution": "Some of these results are doubtful; see the notes after them.", "structure": {"cell": {"a": 8.839, "b": 6.485, "c": 7.648, "beta": 115.69}, "sites": [["Hg", "4e", 0, 0.4511, 0.25], ["Zn", "4a", 0, 0, 0], ["F", "4e", 0, 0.0857, 0.25], ["F", "8f", 0.0221, 0.296, 0.9686], ["F", "8f", 0.2424, 0.0409, 0.629]], "relaxed_in": "r²SCAN", "before_relaxation": {"source": "a calculated one from the Alexandria database", "space_group": "C2/c", "cell": {"a": 9.004, "b": 6.636, "c": 7.77, "beta": 115.36}, "sites": [["Hg", "4e", 0, 0.4537, 0.25], ["Zn", "4a", 0, 0, 0], ["F", "4e", 0, 0.0822, 0.25], ["F", "8f", 0.019, 0.2968, 0.9712], ["F", "8f", 0.2426, 0.0381, 0.6284]]}}, "values": {"formation_energy_eV_per_atom": -1.8, "energy_above_hull_meV_per_atom": 37, "cohesive_energy_eV_per_atom": 2.7, "band_gap_eV": 0.0, "states_at_fermi_level_per_eV_per_atom": 0.36, "unenhanced_sommerfeld_coefficient_mJ_per_K2_per_mol_of_atoms": 0.85, "density_g_per_cm3": 6.07, "volume_Å3_per_atom": 14.11, "magnetic_order": "none", "formation_energy_with_spin_orbit_eV_per_atom": -1.803, "band_gap_with_spin_orbit_eV": 0.0, "states_at_fermi_level_with_spin_orbit_per_eV_per_atom": 0.35, "dimensions_of_bonding": 3, "is_polar": false, "nearest_neighbours_Å": {"Zn–F": 1.95, "Hg–F": 2.05}, "neighbours": {"Hg": "7 F at 2.05 to 2.46 Å", "Zn": "6 F (4 at 1.95 and 2 at 1.99 Å) [ZnF₆ octahedron, angles 83 to 97°]", "F1": "2 Zn at 1.99 Å (148° apart) and 1 Hg at 2.37 Å", "F2": "1 Zn at 1.95 Å and 2 Hg at 2.29 and 2.46 Å", "F3": "1 Zn at 1.95 Å and 1 Hg at 2.05 Å (Zn–F–Hg 173°)"}, "shortest_distances_of_other_pairs_Å": {"Hg–Zn": 3.49, "Zn–Zn": 3.82, "Hg–Hg": 3.88}, "lowest_mixture_of_other_formulas": [{"formula": "ZnF2", "space_group": "P4_2/mnm", "share_of_atoms": 0.429, "formation_energy_eV_per_atom": -2.591, "structure_is_from": "the Materials Project"}, {"formula": "HgF4", "space_group": "P2_1/c", "share_of_atoms": 0.357, "formation_energy_eV_per_atom": -1.067, "structure_is_from": "our own calculations"}, {"formula": "HgF2", "space_group": "Fm-3m", "share_of_atoms": 0.214, "formation_energy_eV_per_atom": -1.614, "structure_is_from": "the Materials Project"}], "energy_above_that_mixture_meV_per_atom": 37}, "notes_on_the_results": {"notes": ["Through its 7 F, Hg shares edges with 2 Hg and 2 Zn, and corners with 4 Zn. Through its 6 F, Zn shares edges with 2 Hg, and corners with 4 Hg and 2 Zn (Zn–F–Zn 148°).", "The relaxed crystal is itself among the listed phases, one from Alexandria.", "No lower state came from starting with parallel or opposed spins. The first, coarse run had moments, which died in the relaxation.", "By the formula's charges, there are holes on its Hg or its anions, which r²SCAN may spread too far. So the real crystal may have moments or a gap, as most other salts with such holes do in our calculations."]}, "run_times": {"relaxation_and_ground_state": ["The learned potential PET-MAD, first guess at the structure, which DFT may not use (14 atoms): 23 s on 4 vCPUs (AMD EPYC).", "r²SCAN single point, 8 runs (14 atoms): from 10 s (100 k-points, light settings) to 31 s (100 k-points, spin-polarised, light settings) on 4 vCPUs (Intel Xeon), summing to 2.2 min.", "r²SCAN single point, 5 runs: from 11 s (28 atoms, 60 k-points, spin-polarised, light settings) to 23 s (28 atoms, 64 k-points, spin-polarised, light settings) on 16 vCPUs (Intel Xeon), summing to 87 s.", "r²SCAN relaxation, 2 runs (14 atoms, 245 k-points, spin-polarised, 7 steps): 30 to 36 s each on 16 vCPUs (Intel Xeon).", "r²SCAN single point with band energies (14 atoms, 245 k-points, bands at 320 k-points): 13 s on 16 vCPUs (AMD EPYC).", "r²SCAN single point with density of states (14 atoms, 100 k-points, 800-point k-mesh for the density of states): 13 s on 16 vCPUs (Intel Xeon).", "r²SCAN+SOC single point with density of states (14 atoms, 100 k-points, 800-point k-mesh for the density of states): 46 s on 16 vCPUs (Intel Xeon).", "Together these used 71 vCPU-minutes."]}}